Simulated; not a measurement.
{"molecule": "Fe(CO)3(SMe2)", "what": "How tricarbonyl(dimethyl sulfide)iron ionises, takes up an electron and breaks into ions, in the gas", "formula": "C5H6FeO3S", "ligands": {"CO": "carbonyl", "SMe2": "dimethyl sulfide"}, "about": "Each species is calculated as one molecule in vacuum, in its lowest form found. Molecules are chosen to fill series, and some have never been made.", "series": ["The ions of M(CO)3(SMe2), in the gas", "The ions of Fe(CO)3L (L neutral), in the gas", "Ions by the loss of CO from M(CO)3(SMe2), in the gas", "Ions by the loss of CO from Fe(CO)3L (L neutral), in the gas", "Ions by the loss of SMe2 from M(CO)3(SMe2), in the gas", "Ions by the loss of L from Fe(CO)3L (L neutral), in the gas"], "method": {"program": "PySCF 2.15.1, with density fitting. Our own code converges most of its orbitals, by direct minimisation, moves the atoms, and does some of its sums in a faster order.", "structures": "Relaxed in ωB97X-D3(BJ) and def2-TZVP (def2-SVP on C and H past 12 atoms), with core potentials beyond Kr, and with diffuse s and p functions for an anion. Differences of its forces gave the harmonic vibrations. Hirshfeld's charges and spins rest on spherical, spin-restricted Hartree–Fock atoms in their ground configurations, with fractional fillings.", "search": "A neutral's shapes, conformers and spins were searched with the learned potential OrbMol-v2, and then with DFT. Each ion was relaxed in its likely spins, first in def2-SVP, from the neutral's structure, from forms that the potential proposed and, with up to 8 atoms, from stretched and bent ones. It's the lowest form that any start reached, even if its bonds changed. Other isomers weren't searched for, and may lie lower. DFT then also relaxed Fe(CO)3(SMe2)⁻ and Fe(CO)2(SMe2)⁻ from the potential's forms with an S–C bond of the dimethyl sulfide broken. No neutral had such a start, so an affinity to one of those forms includes the energy of its change of bonds. Whatever its spin, such a further form is given only if, with the shared terms, it's over 0.05 eV below the first in ωB97M-V, and below it in another functional too.", "energies": "Differences of single points on those structures, with all electrons and scalar relativity (X2C), in x2c-TZVPPall with diffuse s, p and d functions (on H, x2c-TZVPall with a diffuse s). Each electronic state is the lowest found in ωB97X-D3(BJ), and the other methods start from it. Open shells are unrestricted, and so is a singlet where that was found to lower it. The main method is ωB97M-V, whose VV10 term is added after convergence, and B2GP-PLYP is a double hybrid. Each species has the spin that is lowest in ωB97M-V, unless all three other functionals put another lower. PBE0, and r²SCAN more so, tend to spread a hole or an extra electron too widely, which makes such ions too stable. An anion counts only if it holds its electron, in ωB97M-V and at its own structure, since the energy of one that doesn't depends on the basis.", "shared_terms": "Every method's value includes the same spin–orbit shift, from two-component X2C with Boettger's screening, in a split-valence basis, with 30% exact and 70% non-collinear Slater exchange, whose spin part is scaled where a transition metal's spin would otherwise change. In tests that scaling itself lowered a state by up to 0.14 eV (2% of an ionisation energy), and which states had it isn't recorded. The shift can also miss much of a degenerate level's lowering, which matters most in small radicals of heavy metals. Adiabatic values and thresholds are for 0 K, with the same unscaled zero-point energies. Vertical ones have none. An affinity is positive where the anion lies below the neutral.", "neutrals_whose_search_was_refined_in_PBE0-D3(BJ)_in_dft": ["Fe(CO)3(SMe2)", "CO", "Fe(CO)3", "Me2S"]}, "checks_against_measurements": ["On 24 measured vertical ionisation energies of transition metals' compounds (d⁰ and d¹⁰ halides and oxides, metallocenes and two carbonyls), ωB97M-V is off by a mean of 0.22 eV (2.3%), which passes the limit of 5% that was set beforehand, as do its trends. It had no case like this one, so this counts as unchecked.", "On 23 measured adiabatic ionisation energies of transition metals' compounds (small oxides, carbonyls, Cp compounds and three monofluorides), ωB97M-V is off by a mean of 0.22 eV (2.9%), which passes the limit of 5% that was set beforehand, as do its trends. It had no case like this one, so this counts as unchecked.", "On 36 measured adiabatic electron affinities of transition metals' compounds (mostly oxides and carbonyls, with only two halides), ωB97M-V is off by a mean of 0.20 eV (9.8%), which passes the limit of 12% that was set beforehand, as do its trends. It had no case like this one, so this counts as unchecked.", "On 14 measured vertical detachment energies (two thirds of them of metal halides' closed-shell anions), ωB97M-V is off by a mean of 0.13 eV (2.7%), but that is too few to judge. It gave no value for 1 more. Its mean signed error is -2.0%, and its largest is 0.22 eV. Its differences between related molecules are 17% off, and 5 of the 5 that are clearly not zero have the right sign. The other methods' mean errors are PBE0-D3(BJ) 11.1% on 14, r²SCAN-D4 15.0% on 14, B2GP-PLYP-D3(BJ) 5.4% on 14, CCSD(T) 1.2% on 14.", "On 16 measured thresholds of dissociative ionisation (of halomethanes, three hydrides and three carbonyls), ωB97M-V is off by a mean of 0.25 eV (2.1%), which passes the limit of 3% that was set beforehand, as do its trends. It had no case like this one, so this counts as unchecked.", "Vertical affinities and the other thresholds have no check of their own."], "check_of_the_search": "120 of these molecules, of up to 25 atoms, were drawn at random and calculated again from other starts, with twice the search. Of 63 main-group ones, 59 kept their ionisation energies and adiabatic affinity within 0.05 eV (about 0.5% of an ionisation energy), and in 1 a value changed by over 0.2 eV or only one search found the ion. Of 57 with a transition metal, 54 kept their ionisation energies and adiabatic affinity within 0.05 eV (about 0.5% of an ionisation energy), and in none a value changed by over 0.2 eV or only one search found the ion.", "check_in_a_second_code": "Psi4 1.11 repeated ωB97M-V's single points for 56 small molecules drawn at random, from its own first guess and with no search for the electronic state. Of 99 adiabatic ionisation energies and affinities, 88 agree within 0.02 eV (about 0.2% of an ionisation energy, or 1% of an affinity), and 9 differ by over 0.1 eV. In 8 of those Psi4's total energies are the higher, as they would be if it stopped in a higher state. The median difference is 0.3 meV. ", "doubts": ["Some of these results are doubtful; see the notes after them."], "ionisation": {"vertical_ionisation_energy": {"eV": {"ωB97M-V": 6.86, "PBE0-D3(BJ)": 7.03, "r²SCAN-D4": 7.41, "B2GP-PLYP-D3(BJ)": 6.9}, "agreement": "They agree on its sign, and span 0.55 eV (8% of ωB97M-V's).", "of_which_eV": {"spin–orbit": 0.0}}, "adiabatic_ionisation_energy": {"eV": {"ωB97M-V": 6.3, "PBE0-D3(BJ)": 6.53, "r²SCAN-D4": 6.83, "B2GP-PLYP-D3(BJ)": 6.24}, "agreement": "They agree on its sign, and span 0.59 eV (9% of ωB97M-V's).", "of_which_eV": {"zero-point": 0.06, "spin–orbit": 0.0}}, "the_ion's_relaxation_from_the_neutral's_structure_in_ωB97M-V_eV": -0.62, "the_orbital_that_is_emptied_in_ωB97M-V": {"percent_on": {"Fe 3d": 59, "C 2p": 20, "O 2p": 15}, "rms_radius_Å": 1.6, "without_that_electron_it_is_a": "quartet"}}, "attachment": {"vertical_electron_affinity": {"eV": {"ωB97M-V": 0.54, "PBE0-D3(BJ)": 0.69, "r²SCAN-D4": 0.99, "B2GP-PLYP-D3(BJ)": 0.27}, "agreement": "They agree on its sign, and span 0.72 eV (133% of ωB97M-V's).", "of_which_eV": {"spin–orbit": 0.0}}, "adiabatic_electron_affinity": {"the_ion_is": "rearranged", "eV": {"ωB97M-V": 1.92, "PBE0-D3(BJ)": 1.9, "r²SCAN-D4": 2.26, "B2GP-PLYP-D3(BJ)": 2.83}, "agreement": "They agree on its sign, and span 0.93 eV (48% of ωB97M-V's).", "of_which_eV": {"zero-point": 0.04, "spin–orbit": 0.0}}, "anion's_vertical_detachment_energy": {"the_ion_is": "rearranged", "eV": {"ωB97M-V": 2.41, "PBE0-D3(BJ)": 2.52, "r²SCAN-D4": 2.47, "B2GP-PLYP-D3(BJ)": 2.85}, "agreement": "They agree on its sign, and span 0.44 eV (18% of ωB97M-V's).", "of_which_eV": {"spin–orbit": 0.0}}, "the_ion's_relaxation_from_the_neutral's_structure_in_ωB97M-V_eV": -1.33, "the_extra_electron's_orbital_in_the_relaxed_anion_in_ωB97M-V": {"percent_on": {"Fe 3d": 60, "S 3p": 14, "C 2s": 9, "C 2p": 8}, "rms_radius_Å": 1.6, "without_that_electron_it_is_a": "singlet"}, "notes": ["Fe(CO)3(SMe2)⁻ has 1 stretched or broken C–S bond (2.86 Å) and 1 new Fe–C contact at a bonding distance (2.06 Å).", "A spectrum is unlikely to show the adiabatic value, since that form is so unlike the neutral, and a barrier may lie between them.", "In ωB97M-V a doublet form of Fe(CO)3(SMe2)⁻ with its dimethyl sulfide whole lies 0.91 eV higher at 0 K, and gives an affinity of 1.01 eV."]}, "breaking": {"a_threshold_is": "The least energy that an electron has to bring, for two parts at rest in their lowest forms. An ion can appear later than that, since no barrier or rate of breaking is calculated, and attachment happens only at the molecule's resonances, which aren't calculated either. A negative threshold means that the step gives out energy. To break a bond into neutrals or an ion pair, an electron usually has to excite the molecule first, which can take several eV more than the energy given. Only the breaks that are listed were calculated, and another, such as one within a ligand or the loss of H2 or HX, may need less.", "breaks": [{"parts": [{"species": "Fe(CO)2(SMe2)", "name": "dicarbonyl(dimethyl sulfide)iron", "spins": {"Fe(CO)2(SMe2)": "triplet", "Fe(CO)2(SMe2)⁺": "quartet", "Fe(CO)2(SMe2)⁻": "doublet"}, "in_ωB97M-V_eV": {"adiabatic ionisation energy": 5.65, "adiabatic electron affinity, to Fe(CO)2(SMe2)⁻ (rearranged)": 2.25}, "notes": ["Fe(CO)2(SMe2)⁻ has 1 stretched or broken C–S bond (3.14 Å) and 1 new Fe–C contact at a bonding distance (2.05 Å).", "In ωB97M-V a doublet form of Fe(CO)2(SMe2)⁻ with its dimethyl sulfide whole lies 1.68 eV higher at 0 K, and gives an affinity of 0.58 eV."]}, {"species": "CO", "name": "carbon monoxide", "spins": {"CO": "singlet", "CO⁺": "doublet"}, "in_ωB97M-V_eV": {"adiabatic ionisation energy": 14.21}, "notes": ["No form of CO⁻ was found that holds its electron and lies less than 1 eV above CO, in ωB97X-D3(BJ) and without zero-point energy."]}], "thresholds": [{"bond dissociation energy at 0 K": "Fe(CO)3(SMe2) → Fe(CO)2(SMe2) + CO", "eV": {"ωB97M-V": 1.38, "PBE0-D3(BJ)": 1.57, "r²SCAN-D4": 1.8, "B2GP-PLYP-D3(BJ)": 2.04}, "agreement": "They agree on its sign, and span 0.66 eV (48% of ωB97M-V's).", "of_which_eV": {"zero-point": -0.09, "spin–orbit": 0.0}}, {"dissociative ionisation": "e⁻ + Fe(CO)3(SMe2) → Fe(CO)2(SMe2)⁺ + CO + 2 e⁻", "eV": {"ωB97M-V": 7.04, "PBE0-D3(BJ)": 7.55, "r²SCAN-D4": 8.43, "B2GP-PLYP-D3(BJ)": 7.53}, "agreement": "They agree on its sign, and span 1.39 eV (20% of ωB97M-V's).", "of_which_eV": {"zero-point": -0.11, "spin–orbit": 0.0}, "dissociation_energy_of_Fe(CO)3(SMe2)⁺_into_these_in_ωB97M-V_eV": 0.74}, {"dissociative ionisation": "e⁻ + Fe(CO)3(SMe2) → Fe(CO)2(SMe2) + CO⁺ + 2 e⁻", "eV": {"ωB97M-V": 15.6, "PBE0-D3(BJ)": 15.54, "r²SCAN-D4": 15.64, "B2GP-PLYP-D3(BJ)": 16.07}, "agreement": "They agree on its sign, and span 0.53 eV (3% of ωB97M-V's).", "of_which_eV": {"zero-point": -0.08, "spin–orbit": 0.0}, "dissociation_energy_of_Fe(CO)3(SMe2)⁺_into_these_in_ωB97M-V_eV": 9.3}, {"dissociative attachment": "e⁻ + Fe(CO)3(SMe2) → Fe(CO)2(SMe2)⁻ (rearranged) + CO", "eV": {"ωB97M-V": -0.87, "PBE0-D3(BJ)": -0.6, "r²SCAN-D4": -0.64, "B2GP-PLYP-D3(BJ)": -0.48}, "agreement": "They agree on its sign, and span 0.39 eV (45% of ωB97M-V's).", "of_which_eV": {"zero-point": -0.14, "spin–orbit": 0.0}, "dissociation_energy_of_Fe(CO)3(SMe2)⁻_into_these_in_ωB97M-V_eV": 1.05}, {"ion pair": "e⁻ + Fe(CO)3(SMe2) → Fe(CO)2(SMe2)⁻ (rearranged) + CO⁺ + e⁻", "eV": {"ωB97M-V": 13.34, "PBE0-D3(BJ)": 13.38, "r²SCAN-D4": 13.2, "B2GP-PLYP-D3(BJ)": 13.55}, "agreement": "They agree on its sign, and span 0.35 eV (3% of ωB97M-V's).", "of_which_eV": {"zero-point": -0.14, "spin–orbit": 0.0}}]}, {"parts": [{"species": "Fe(CO)3", "name": "tricarbonyliron", "spins": {"Fe(CO)3": "triplet", "Fe(CO)3⁺": "quartet", "Fe(CO)3⁻": "doublet"}, "in_ωB97M-V_eV": {"adiabatic ionisation energy": 6.62, "adiabatic electron affinity": 1.36}}, {"species": "Me2S", "name": "dimethyl sulfide", "spins": {"Me2S": "singlet", "Me2S⁺": "doublet"}, "in_ωB97M-V_eV": {"adiabatic ionisation energy": 8.57}, "notes": ["No form of Me2S⁻ was found that holds its electron and lies less than 1 eV above Me2S, in ωB97X-D3(BJ) and without zero-point energy."]}], "thresholds": [{"bond dissociation energy at 0 K": "Fe(CO)3(SMe2) → Fe(CO)3 + Me2S", "eV": {"ωB97M-V": 1.21, "PBE0-D3(BJ)": 1.28, "r²SCAN-D4": 1.41, "B2GP-PLYP-D3(BJ)": 1.03}, "agreement": "They agree on its sign, and span 0.38 eV (31% of ωB97M-V's).", "of_which_eV": {"zero-point": -0.06, "spin–orbit": 0.0}}, {"dissociative ionisation": "e⁻ + Fe(CO)3(SMe2) → Fe(CO)3⁺ + Me2S + 2 e⁻", "eV": {"ωB97M-V": 7.83, "PBE0-D3(BJ)": 8.33, "r²SCAN-D4": 9.24, "B2GP-PLYP-D3(BJ)": 8.34}, "agreement": "They agree on its sign, and span 1.41 eV (18% of ωB97M-V's).", "of_which_eV": {"zero-point": -0.08, "spin–orbit": 0.0}, "dissociation_energy_of_Fe(CO)3(SMe2)⁺_into_these_in_ωB97M-V_eV": 1.53}, {"dissociative ionisation": "e⁻ + Fe(CO)3(SMe2) → Fe(CO)3 + Me2S⁺ + 2 e⁻", "eV": {"ωB97M-V": 9.77, "PBE0-D3(BJ)": 9.72, "r²SCAN-D4": 9.78, "B2GP-PLYP-D3(BJ)": 9.55}, "agreement": "They agree on its sign, and span 0.23 eV (2% of ωB97M-V's).", "of_which_eV": {"zero-point": -0.1, "spin–orbit": 0.0}, "dissociation_energy_of_Fe(CO)3(SMe2)⁺_into_these_in_ωB97M-V_eV": 3.48}, {"dissociative attachment": "e⁻ + Fe(CO)3(SMe2) → Fe(CO)3⁻ + Me2S", "eV": {"ωB97M-V": -0.15, "PBE0-D3(BJ)": -0.3, "r²SCAN-D4": -0.51, "B2GP-PLYP-D3(BJ)": -0.46}, "agreement": "They agree on its sign, and span 0.36 eV (240% of ωB97M-V's).", "of_which_eV": {"zero-point": -0.06, "spin–orbit": 0.0}, "dissociation_energy_of_Fe(CO)3(SMe2)⁻_into_these_in_ωB97M-V_eV": 1.77}, {"ion pair": "e⁻ + Fe(CO)3(SMe2) → Fe(CO)3⁻ + Me2S⁺ + e⁻", "eV": {"ωB97M-V": 8.42, "PBE0-D3(BJ)": 8.14, "r²SCAN-D4": 7.87, "B2GP-PLYP-D3(BJ)": 8.06}, "agreement": "They agree on its sign, and span 0.55 eV (7% of ωB97M-V's).", "of_which_eV": {"zero-point": -0.1, "spin–orbit": 0.0}}]}], "notes": ["In ωB97M-V the lowest dissociative ionisation here is e⁻ + Fe(CO)3(SMe2) → Fe(CO)2(SMe2)⁺ + CO + 2 e⁻, at 7.04 eV. It's the lowest in the other methods too.", "In ωB97M-V the lowest dissociative attachment here is e⁻ + Fe(CO)3(SMe2) → Fe(CO)2(SMe2)⁻ (rearranged) + CO, at -0.87 eV. It's the lowest in the other methods too.", "Of the thresholds given, the lowest whose ion keeps its own bonds is e⁻ + Fe(CO)3(SMe2) → Fe(CO)3⁻ + Me2S, at -0.15 eV."]}, "structures": [{"species": "Fe(CO)3(SMe2)", "spin": "triplet", "⟨S²⟩_in_ωB97M-V": 2.08, "spins_relaxed": ["singlet", "triplet"], "electronic_energies_of_other_low_spins_over_this_one_eV": {"singlet": {"ωB97M-V": 0.4, "PBE0-D3(BJ)": 0.36, "r²SCAN-D4": 0.13, "B2GP-PLYP-D3(BJ)": -1.73}}, "in_ωB97X-D3(BJ)": {"parts": [{"part": "Fe", "count": 1, "Hirshfeld_charge_e": -0.06, "Hirshfeld_spin": 1.88}, {"part": "CO", "count": 3, "distances_Å": {"Fe–C": 1.838}, "Hirshfeld_charge_e": -0.08, "Hirshfeld_spin": 0.01}, {"part": "SMe2", "count": 1, "distances_Å": {"Fe–S": 2.317}, "Hirshfeld_charge_e": 0.28, "Hirshfeld_spin": 0.11}], "angles_degrees": {"C–Fe–C": [99], "C–Fe–S": [117, 119]}, "zero_point_energy_eV": 2.774, "atoms_Å": "Fe 0.000 0.000 0.000; C -0.276 -0.255 -1.799; O -0.426 -0.394 -2.928; C -0.117 1.835 0.060; O -0.173 2.980 0.066; C 1.831 -0.171 0.039; O 2.973 -0.264 0.032; C -0.929 -2.962 1.010; S -1.209 -1.261 1.522; C -2.924 -1.054 1.024; H 0.126 -3.190 1.212; H -1.568 -3.639 1.595; H -1.125 -3.080 -0.064; H -3.198 -0.011 1.232; H -3.569 -1.724 1.610; H -3.042 -1.250 -0.051"}}, {"species": "Fe(CO)3(SMe2)⁺", "spin": "doublet", "⟨S²⟩_in_ωB97M-V": 0.77, "spins_relaxed": ["doublet", "quartet"], "electronic_energies_of_other_low_spins_over_this_one_eV": {"quartet": {"ωB97M-V": -0.11, "PBE0-D3(BJ)": 0.05, "r²SCAN-D4": 0.41, "B2GP-PLYP-D3(BJ)": 0.28}}, "starts_relaxed": {"by the learned potential": 48, "by DFT": 6}, "in_ωB97X-D3(BJ)": {"parts": [{"part": "Fe", "count": 1, "Hirshfeld_charge_e": 0.12, "Hirshfeld_spin": 1.09}, {"part": "CO", "count": 1, "distances_Å": {"Fe–C": 1.854}, "Hirshfeld_charge_e": 0.14, "Hirshfeld_spin": -0.04}, {"part": "CO", "count": 2, "distances_Å": {"Fe–C": 1.881}, "Hirshfeld_charge_e": 0.16, "Hirshfeld_spin": -0.02}, {"part": "SMe2", "count": 1, "distances_Å": {"Fe–S": 2.282}, "Hirshfeld_charge_e": 0.43, "Hirshfeld_spin": -0.01}], "angles_degrees": {"C–Fe–C": [89, 179], "C–Fe–S": [90, 91, 175]}, "zero_point_energy_eV": 2.831, "atoms_Å": "Fe 0.000 0.000 0.000; C 0.908 0.946 -1.311; O 1.460 1.522 -2.111; C -1.406 1.245 -0.102; O -2.239 2.002 -0.183; C 1.422 -1.234 0.069; O 2.288 -1.957 0.093; C -0.819 -2.849 1.623; S -1.022 -1.066 1.740; C -2.813 -0.935 1.657; H 0.245 -3.083 1.759; H -1.384 -3.309 2.444; H -1.175 -3.230 0.657; H -3.085 0.117 1.812; H -3.235 -1.529 2.479; H -3.198 -1.294 0.693"}}, {"species": "Fe(CO)3(SMe2)⁻", "spin": "doublet", "⟨S²⟩_in_ωB97M-V": 0.78, "spins_relaxed": ["doublet", "quartet"], "starts_relaxed": {"by the learned potential": 28, "by DFT": 6}, "in_ωB97X-D3(BJ)": {"parts": [{"part": "Fe", "count": 1, "Hirshfeld_charge_e": -0.07, "Hirshfeld_spin": 0.92}, {"part": "CO", "count": 1, "distances_Å": {"Fe–C": 1.778}, "Hirshfeld_charge_e": -0.12, "Hirshfeld_spin": -0.02}, {"part": "CO", "count": 2, "distances_Å": {"Fe–C": 1.796}, "Hirshfeld_charge_e": -0.12, "Hirshfeld_spin": 0.02}, {"part": "SMe2", "count": 1, "distances_Å": {"Fe–S": 2.262}, "Hirshfeld_charge_e": -0.58, "Hirshfeld_spin": 0.07}], "angles_degrees": {"C–Fe–C": [98, 102], "C–Fe–S": [92, 126, 129]}, "zero_point_energy_eV": 2.732, "atoms_Å": "Fe 0.000 0.000 0.000; C 1.616 0.735 -0.079; O 2.663 1.220 -0.135; C -0.783 1.231 1.047; O -1.372 1.979 1.701; C -0.578 0.493 -1.630; O -1.038 0.775 -2.651; C -1.796 -1.008 0.153; S 0.848 -2.019 0.567; C 2.660 -2.000 0.668; H -1.895 -1.399 1.180; H -2.694 -0.406 -0.074; H -1.778 -1.871 -0.533; H 3.125 -1.732 -0.294; H 3.012 -3.008 0.945; H 3.025 -1.294 1.431"}}], "notes_on_the_results": {"doubts": ["ωB97M-V lies 0.50 eV outside the other functionals' range for e⁻ + Fe(CO)3(SMe2) → Fe(CO)3⁺ + Me2S + 2 e⁻ (and over 0.3 eV for 1 more threshold), so the main value is unsure. In smaller compounds of transition metals where it did so, CCSD(T) usually lay towards the others.", "The methods disagree on the spin of Fe(CO)3(SMe2): the singlet is lower in B2GP-PLYP-D3(BJ), by up to 1.73 eV. The relaxed Fe(CO)3(SMe2) is taken as the triplet in every method.", "In the reference determinant of B2GP-PLYP-D3(BJ), Fe(CO)3(SMe2) is a mixture of spins (⟨S²⟩ is 2.72, against 2.00 for a pure triplet), which makes B2GP-PLYP-D3(BJ) less sure.", "The methods disagree on the spin of Fe(CO)3(SMe2)⁺: the quartet is lower in ωB97M-V, by up to 0.11 eV. The relaxed Fe(CO)3(SMe2)⁺ is taken as the doublet in every method.", "In the reference determinant of B2GP-PLYP-D3(BJ), Fe(CO)3(SMe2)⁻ is a mixture of spins (⟨S²⟩ is 1.05, against 0.75 for a pure doublet), which makes B2GP-PLYP-D3(BJ) less sure.", "The methods disagree on the spin of Fe(CO)2(SMe2): the singlet is lower in B2GP-PLYP-D3(BJ), by up to 0.14 eV. The relaxed Fe(CO)2(SMe2) is taken as the triplet in every method.", "In the reference determinant of B2GP-PLYP-D3(BJ), Fe(CO)2(SMe2) is a mixture of spins (⟨S²⟩ is 3.05, against 2.00 for a pure triplet), which makes B2GP-PLYP-D3(BJ) less sure.", "In B2GP-PLYP-D3(BJ), Fe(CO)2(SMe2) slid away from the electronic state that it started in.", "The quartet of Fe(CO)2(SMe2)⁻ lies too close to its doublet to be sure of its spin.", "In the reference determinant of B2GP-PLYP-D3(BJ), Fe(CO)2(SMe2)⁻ is a mixture of spins (⟨S²⟩ is 1.56, against 0.75 for a pure doublet), which makes B2GP-PLYP-D3(BJ) less sure.", "In the reference determinant of B2GP-PLYP-D3(BJ), Fe(CO)3 is a mixture of spins (⟨S²⟩ is 2.40, against 2.00 for a pure triplet), which makes B2GP-PLYP-D3(BJ) less sure.", "The methods disagree on the spin of Fe(CO)3⁻: the quartet is lower in B2GP-PLYP-D3(BJ), by up to 0.21 eV. The relaxed Fe(CO)3⁻ is taken as the doublet in every method.", "In the reference determinant of B2GP-PLYP-D3(BJ), Fe(CO)3⁻ is a mixture of spins (⟨S²⟩ is 1.69, against 0.75 for a pure doublet), which makes B2GP-PLYP-D3(BJ) less sure.", "In ωB97M-V, Fe(CO)3(SMe2)⁻ at the neutral's structure is a mixture of spins (⟨S²⟩ is 0.97, against 0.75 for a pure doublet), and no energy is corrected for that."]}, "run_times": ["ωB97X-D3(BJ) relaxations of a neutral species, with its vibrations, and its single points in four functionals and with spin–orbit coupling, and its ions at that structure, its Hartree–Fock orbitals and its dipole in small fields, in PySCF, 3 runs (7 to 16 atoms): 1,096 to 3,244 s each on 8 vCPUs (AMD EPYC).", "search over the ions' shapes, conformers and spins, with the learned potential OrbMol-v2, 4 runs (7 to 16 atoms): 38 to 104 s each on 4 vCPUs (AMD EPYC).", "ωB97X-D3(BJ) relaxations of a cation, with its vibrations, and its single points in four functionals and with spin–orbit coupling, in PySCF, 3 runs (7 to 16 atoms): 1,305 to 2,417 s each on 8 vCPUs (AMD EPYC).", "ωB97X-D3(BJ) relaxations of an anion, with its vibrations, and its single points in four functionals and with spin–orbit coupling, in PySCF, 5 runs (7 to 16 atoms): 1,564 to 3,404 s each on 8 vCPUs (AMD EPYC, Intel Xeon).", "search over shapes, conformers and spins, with the learned potential OrbMol-v2 (14 atoms): 80 s on 4 vCPUs (AMD EPYC).", "ωB97X-D3(BJ) relaxations of a neutral species, with its vibrations, and its single points in four functionals and with spin–orbit coupling, and its ions at that structure, its Hartree–Fock orbitals and its dipole in small fields, in PySCF, 2 runs (2 to 9 atoms): 21 to 157 s each on 4 vCPUs (AMD EPYC).", "ωB97X-D3(BJ) relaxations of a cation, with its vibrations, and its single points in four functionals and with spin–orbit coupling, in PySCF, 2 runs (2 to 9 atoms): 26 to 149 s each on 4 vCPUs (AMD EPYC).", "ωB97X-D3(BJ) relaxations of an anion, in PySCF, 2 runs (2 to 9 atoms): 14 to 109 s each on 4 vCPUs (AMD EPYC)."]}